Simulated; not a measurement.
{"step": "Ti(N(CH3)2)4* → Ti(CH3NCH2)(N(CH3)2)3* + H*", "face": "γ-TiAl(110)", "about": "Part of a network of reactions for the thermal atomic layer deposition of TiAl on itself. The slab was cut from the crystal at rev-vdW-DF2's lattice (a = 2.808, c = 4.064 Å), and is 8.4 Å thick, with its lowest 57% of atoms held and Al outermost. Its indices are those of the usual four-atom cell, whose a is √2 times that one. In rev-vdW-DF2 it had the lowest surface energy, by only 1 to 3%, of 8 endings of 5 low-index faces that aren't polar, each in its smallest cell, at chemical potentials midway between those of the film's equilibria with its two neighbouring solids. In rev-vdW-DF2's tests of this slab with Cl, CO and an adatom, a finer k-mesh than the energies' moved an energy of adsorption by up to 0.02 eV (1.3%), a wider cell (where the site was the same) by 0.02 eV (1.4%), and more held layers by 0.09 eV (6.0%), where the percentages are of those energies' mean size. The film is taken to be this form of the crystal, though it may grow in another, or be amorphous. The clean slab has no moment in rev-vdW-DF2, but r²SCAN+rVV10 has a magnetic state that is 5 meV an atom lower, which isn't used.", "method": "Plane-wave PAW DFT in our DFT code. rev-vdW-DF2 made the structures and vibrations, from starts that learned potentials proposed, and r²SCAN+rVV10, optB88-vdW and RPBE are single points on those structures. optB88-vdW is close kin to rev-vdW-DF2, so their agreement shows little, and RPBE has no dispersion, so it binds large fragments too weakly. A star marks what is adsorbed. Each fragment is alone in its cell on a clean face, where a film that grows is crowded and rough. Energies are electronic, with no zero-point energy unless they say so. The slab is Al64Ti48, with its lowest 64 atoms held, in a cell of 1.83 nm² by 27.5 Å, with a dipole correction. Its k-mesh is 2×2 shifted for structures and 2×2 shifted for energies, which are extrapolated from a Gaussian smearing of 0.2 eV. Each energy had a search for lower electronic states. rev-vdW-DF2's also tested for a magnet, and the other methods have spin only where it found one. Wavenumbers are with the slab held still, so by the reduced mass the stretch of a bond to one of its atoms is too low, by up to about half where that atom is much the lighter. Reactants and products are each at their lowest found, and apart, from runs that aren't among those timed here. For a metal complex that any cycle doses, a whole silane, H2, O2, O3 and N2O, that is only among the forms in which it lands from the gas. Free molecules and solids were relaxed in rev-vdW-DF2 too, in cells and meshes of their own, and each method has one cutoff for them and the slab. Atoms count as bonded within 1.22 times the sum of their covalent radii plus 0.1 Å, and hollows of different stacking aren't told apart.", "search": "The learned potential PET-MAD began 18 scans and 40 guesses with the bonds half made, and refined the lowest, which it also tried at 24 other places. Another learned potential climbed from 32 copies of the lowest tops. DFT tried 3 of the lowest paths, and a lower one may exist. Moves between sites and conformers are taken to be faster than the step. One calculator jumped between all these structures, which is the likely cause of any warning on its trajectory's energy.", "known_errors": ["Against 15 barriers of small molecules on Ru, Rh, Ir and NiAl, derived from measurements (three are those of functionals that match molecular beams, one of them RPBE), the mean absolute error was 0.41 eV (46% of the mean size) in rev-vdW-DF2, 0.50 (55%) in r²SCAN+rVV10, 0.35 (39%) in optB88-vdW and 0.16 (18%) in RPBE. On average rev-vdW-DF2 put the 7 from the gas 0.56 eV (77%) too low, the 5 splittings on the surface 0.29 eV (31%) too low and the 3 recombinations 0.28 eV (22%) too high. In rev-vdW-DF2, 29 differences between them of over 0.2 eV (0.87 on average) were 58% off, and 86% had the right sign. So rev-vdW-DF2 missed our pass mark (0.2 eV and 25%, with differences under 50% off and 85% right in sign). RPBE met it. Trends between faces are barely tested. No measured case had a halogen, a precursor or a large ligand, or was on Mo or a silicide.", "In all 26 whole reactions that were checked against tabulated enthalpies (of metal halides, carbonyls and RuO₄), all four methods put the way from the gaseous precursor to the film too far uphill, by a mean 1.6 to 1.9 eV a molecule (47% to 57% of the mean size). Their spread doesn't show this error, and how it's shared among the steps is unknown.", "A random 162 steps were searched again on PET-MAD alone, about three times as hard and from another seed. In rev-vdW-DF2 its top was over 0.1 eV lower (about 14% of a typical barrier) in 24, and that much higher in 11. Only 10 of the lower ones were converged saddles that lead to the products, and those were at most 0.5 eV lower.", "As a test of the program alone, VASP made r²SCAN+rVV10 single points on the same structures for 1099 steps of smaller fragments without spin. Its barriers differed from our DFT code's by a mean 0.004 eV (0.6% of their mean size), and by at most 0.03."], "outcome": "The top is a saddle that was converged on DFT's forces, with a negative curvature along its mode. DFT relaxations from its two sides gave the structures before and after it. Those could stop at 0.05 eV/Å, so either may be a shelf and no true minimum. It's the highest point of a path of several stages, not all of which DFT followed.", "top_above_the_reactants_eV": {"rev-vdW-DF2": 1.19, "r²SCAN+rVV10": 1.25, "optB88-vdW": 1.28, "RPBE": 1.49, "range": "0.30 eV, 23% of their mean size (0.09 eV without RPBE)"}, "top_above_the_free_molecule_eV": {"rev-vdW-DF2": -0.39, "r²SCAN+rVV10": -0.51, "optB88-vdW": -0.46, "RPBE": 1.93, "range": "2.44 eV, 297% of their mean size (0.12 eV without RPBE)", "signs": "differ, but only by RPBE's"}, "reaction_energy_eV": {"rev-vdW-DF2": -0.38, "r²SCAN+rVV10": -0.46, "optB88-vdW": -0.25, "RPBE": 0.42, "range": "0.88 eV, 233% of their mean size (0.21 eV without RPBE)", "signs": "differ, but only by RPBE's"}, "rates": {"about": "By transition-state theory, at kT/h over the highest in free energy of the top and the two sides, with no tunnelling, diffusion or count of equivalent paths. Where two fragments meet, a constant is per site, and is to be multiplied by both coverages. The adsorbate's atoms vibrate harmonically on a rigid slab, with imaginary modes and those under 50 cm⁻¹ raised to that, which understates the entropy of what is loosely bound.", "°C": [200, 300, 400], "forward": {"rev-vdW-DF2_zero_point_change_to_the_top_eV": -0.21, "rev-vdW-DF2_prefactor_over_the_top_at_300_°C_per_s": "5.2e+12", "log10_rate_constant_per_s": {"rev-vdW-DF2": [2.2, 4.1, 5.5], "r²SCAN+rVV10": [1.5, 3.6, 5.0], "optB88-vdW": [1.3, 3.3, 4.8], "RPBE": [-1.0, 1.5, 3.2], "range": [3.2, 2.6, 2.3], "range_without_RPBE": [0.9, 0.8, 0.7]}}, "backward": {"rev-vdW-DF2_zero_point_change_to_the_top_eV": -0.04, "rev-vdW-DF2_prefactor_over_the_top_at_300_°C_per_s": "2.8e+14", "log10_rate_constant_per_s": {"rev-vdW-DF2": [-1.9, 1.1, 3.1], "r²SCAN+rVV10": [-3.5, -0.2, 2.1], "optB88-vdW": [-1.5, 1.4, 3.4], "RPBE": [3.3, 5.4, 6.8], "range": [6.8, 5.6, 4.7], "range_without_RPBE": [2.0, 1.6, 1.3]}}, "from_the_gas": {"about": "Of an ideal gas that is trapped at every collision, and then either leaves or takes this step, on 15 sites a nm².", "collisions_per_site_and_s_at_10_Pa": [5400.0, 4900.0, 4500.0], "log10_chance_per_collision": {"rev-vdW-DF2": [-4.6, -5.3, -5.8], "r²SCAN+rVV10": [-3.3, -4.3, -5.0], "optB88-vdW": [-3.9, -4.8, -5.3], "RPBE": [-29.2, -25.7, -23.2], "range": [25.9, 21.4, 18.2], "range_without_RPBE": [1.3, 1.0, 0.8]}}}, "in_rev-vdW-DF2": {"apart": {"Ti(N(CH3)2)4*": "Ti to 2 Al; N to 1 Al (×2)", "Ti(CH3NCH2)(N(CH3)2)3*": "Ti to 4 Al and 1 Ti; C to 2 Al and 1 Ti; H to 1 Ti; N to 1 Al (×3)", "H*": "H to 1 Al and 2 Ti"}, "along_the_path": {"before": {"eV_against_the_top_on_the_structures_mesh": -1.21, "parting_C16–H18_Å": 1.1, "bonded": "Ti to 3 Al; N to 1 Al (×3)"}, "top": {"eV_against_the_top_on_the_structures_mesh": 0.0, "parting_C16–H18_Å": 1.57, "bonded": "Ti to 3 Al; N to 1 Al (×3); C to 1 Al; H to 1 Al"}, "after": {"eV_against_the_top_on_the_structures_mesh": -0.48, "parting_C16–H18_Å": 2.69, "bonded": "Ti to 2 Al; N to 1 Al (×3); H to 1 Al and 2 Ti"}}, "at_the_top": {"bonds_to_the_slab_Å": {"Ti1–Al(s)": [2.85, 3.1, 3.28], "N6–Al(s)": [2.03], "N15–Al(s)": [2.14], "C16–Al(s)": [2.48], "H18–Al(s)": [1.97], "N33–Al(s)": [2.02]}, "own_bonds_Å": {"Ti1–N6": 2.21, "C2–N6": 1.48, "N6–C7": 1.48, "Ti1–N15": 2.05, "C11–N15": 1.48, "N15–C16": 1.4, "Ti1–N24": 1.95, "C20–N24": 1.45, "N24–C25": 1.46, "Ti1–N33": 2.12, "C29–N33": 1.47, "N33–C34": 1.48}, "bader_charge_e": -1.37, "bader_charges_e": {"Ti1": 1.75, "C2": 0.28, "N6": -1.34, "C7": 0.28, "C11": 0.28, "N15": -1.34, "C16": 0.25, "C20": 0.34, "N24": -1.07, "C25": 0.33, "C29": 0.28, "N33": -1.33, "C34": 0.3}, "work_function_eV": {"clean": 4.27, "with_it": 3.3}, "largest_move_of_a_slab_atom_Å": 0.35, "wavenumbers_cm-1": "1104i 61 63 66 85 90 97 108 116 128 148 160 169 181 186 200 208 215 221 230 239 245 250 256 266 271 287 302 327 344 350 388 404 429 456 468 484 493 544 556 816 867 884 911 929 981 1002 1011 1033 1043 1053 1054 1060 1066 1071 1076 1081 1103 1115 1120 1124 1165 1181 1187 1199 1217 1371 1375 1378 1384 1398 1399 1404 1409 1411 1415 1415 1422 1424 1427 1432 1433 1440 1444 1448 1456 1458 1461 2850 2857 2867 2879 2886 2887 2892 2896 2900 2926 2942 2944 2955 2971 2973 2979 2998 3002 3021 3022 3026 3032 3116", "structure_Å": "Ti1 0.00 0.00 2.37; C2 -1.74 -2.63 2.79; H3 -2.59 -3.23 2.42; H4 -0.82 -3.13 2.45; H5 -1.77 -2.65 3.89; N6 -1.83 -1.24 2.28; C7 -2.93 -0.59 3.02; H8 -3.85 -1.21 2.97; H9 -3.18 0.38 2.57; H10 -2.67 -0.44 4.08; C11 -1.46 2.61 2.77; H12 -1.54 3.68 2.49; H13 -2.34 2.09 2.38; H14 -1.46 2.55 3.87; N15 -0.22 2.03 2.23; C16 0.79 2.98 2.02; H17 0.57 4.01 2.32; H18 0.99 3.27 0.49; H19 1.83 2.67 2.18; C20 0.39 1.31 5.15; H21 1.28 1.13 5.77; H22 0.59 2.21 4.55; H23 -0.44 1.53 5.85; N24 0.09 0.16 4.32; C25 0.04 -1.03 5.16; H26 -0.03 -1.95 4.56; H27 -0.84 -1.01 5.84; H28 0.94 -1.11 5.79; C29 2.22 -1.81 2.66; H30 1.42 -2.44 2.23; H31 2.19 -1.87 3.76; H32 3.17 -2.25 2.30; N33 2.08 -0.41 2.21; C34 3.03 0.38 3.01; H35 4.05 -0.04 2.89; H36 3.08 1.42 2.65; H37 2.77 0.37 4.08; Al(s) -2.17 -1.28 0.28; Al(s) -0.17 1.72 0.11; Al(s) 2.26 0.01 0.25"}}, "notes": ["Ti(N(CH3)2)4* is taken as it lands from the gas, with no full bond from its Ti to the slab. A form with one may be much lower, and may be the one in which it lands on another face.", "Whatever has over nine atoms other than H is in a wider cell than the rest. Each energy is taken against its own cell's clean slab.", "In RPBE the reactant lies above the free molecule at this structure, so that method's rates here mean little."], "run_times": ["a search for a fragment's poses with the learned potential PET-MAD (149 atoms): 2,519 s on 16 vCPUs (Intel Xeon).", "a search for a step's saddles with the learned potential PET-MAD (149 atoms): 3,285 s on 16 vCPUs (AMD EPYC).", "rev-vdW-DF2 search for a saddle and its ends in our DFT code, with the learned potential PET-MAD choosing the steps, 2 runs (149 atoms): 2,904 to 12,429 s each on 16 vCPUs (AMD EPYC, Intel Xeon).", "rev-vdW-DF2 relaxation of a slab in our DFT code (112 atoms): 58 s on 16 vCPUs (AMD EPYC).", "rev-vdW-DF2 single point on a slab in our DFT code, with a search for lower electronic states, 3 runs (112 to 149 atoms): 32 to 897 s each on 16 vCPUs (AMD EPYC).", "r²SCAN+rVV10 single point on a slab in our DFT code, with a search for lower electronic states, 2 runs (112 to 149 atoms): 96 to 141 s each on 16 vCPUs (AMD EPYC).", "optB88-vdW single point on a slab in our DFT code, with a search for lower electronic states, 2 runs (112 to 149 atoms): 48 to 53 s each on 16 vCPUs (AMD EPYC).", "RPBE single point on a slab in our DFT code, with a search for lower electronic states, 2 runs (112 to 149 atoms): 35 to 38 s each on 16 vCPUs (AMD EPYC).", "searches for saddles and their ends with a learned potential, and not DFT (149 atoms): 20 s on one shared H100.", "rev-vdW-DF2 force constants of an adsorbate by finite differences in our DFT code, 7 runs (149 atoms): 1,363 to 4,410 s each on 16 vCPUs (AMD EPYC, Intel Xeon)."]}